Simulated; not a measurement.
{"formula": "Zn2FeAl3O8", "space_group": "R-3m", "property": "quasiparticle band gap", "method": {"name": "G₀W₀ from r²SCAN, without phonons or spin–orbit coupling, but for the values that name the coupling", "program": "VASP 6.6.1", "known_error": "In our tests on 16 magnetic insulators of 3d metals, G₀W₀ from r²SCAN missed the measured gap, mostly an optical one, by 0.35 eV on average and by 1.1 at worst, and was usually too narrow."}, "notes": ["The d orbitals of Fe are filled as in the ground state, but neither r²SCAN nor G₀W₀ has a U.", "Whether the gap is direct is judged in the zone of the magnetic cell, which is twice as large as the crystal's primitive cell and folds its bands.", "Excitations within a partly filled d shell can absorb light far below this gap.", "VASP gives the quasiparticle levels, in the ground state's magnetic order, and our own scripts extrapolate them in k-points and basis and interpolate them between k-points.", "The remaining notes are on the crystal's structure and ground state.", "r²SCAN+U can choose the wrong magnetic order, or give one to a crystal that really has none."], "caution": "Some of these results are doubtful; see the notes after them.", "structure": {"cell": {"a": 5.745, "c": 14.334}, "sites": [["Zn", "6c", 0, 0, 0.3743], ["Fe", "3a", 0, 0, 0], ["Al", "9d", 0.5, 0, 0.5], ["O", "6c", 0, 0, 0.2364], ["O", "18h", 0.1516, 0.8484, 0.0927]], "relaxed_in": "r²SCAN+U (U = 2.5 eV on Fe)", "starting_structure": "a calculated one, made by putting other elements into a structure from the Materials Project or the Crystallography Open Database and relaxing it with the learned potential PET-OMat"}, "values": {"band_gap_eV": 3.95, "gap_type": "indirect, but nearly direct", "least_direct_gap_eV": 3.97, "numerical_error_eV": 0.18, "band_gap_with_spin_orbit_eV": 3.95, "band_gap_in_r²SCAN_eV": 1.64, "quasiparticle_weight_at_valence_top": 0.72, "quasiparticle_weight_at_conduction_bottom": 0.68}, "ground_state": {"method": "r²SCAN+U", "program": "our DFT code", "energy_above_hull_meV_per_atom": 10, "band_gap_eV": 2.67, "magnetic_order": "antiferromagnetic"}, "notes_on_the_results": {"notes": ["Other k-points, in another valley or along a flat band, lie so near an edge in energy that whether the gap is direct is too close to tell.", "By their charge within the atoms' spheres, the states at the top are 53% O p and 31% Fe d, and those at the bottom 83% Fe d. In these runs r²SCAN's own gap is 1.64 eV. The electrons' permittivity ε∞, in the RPA on r²SCAN's orbitals, is 3.8 on the finest mesh. The quasiparticles' weights Z are 0.72 at the top and 0.68 at the bottom.", "Convergence: meshes of 4 and 8 k-points, with the screening and the empty bands cut off at 100 eV, put the two edge states 4.22 eV apart. Extrapolating the mesh changes that by +0.02 eV, and extrapolating the basis by −0.30 eV. These steps are numerical, and only their sum is G₀W₀'s gap. The basis's effect was found on a coarse mesh, in the chemical cell with parallel spins, with cutoffs of up to 390 eV, and carried to these states by a fit on their orbitals. The gap's numerical error is about ±0.18 eV, mostly from the basis.", "With spin–orbit coupling and the spins along c, the gap is 3.95 eV. The shifts are those of like states in self-consistent r²SCAN+U, at the edges' k-points and others near them in energy. That run has a U of 4 eV, starts from the collinear filling of the d orbitals, and tries no other."]}, "run_times": {"this_property": ["VASP, G₀W₀@r²SCAN quasiparticle energies with ground states in r²SCAN+U and r²SCAN, 3 runs (100 eV screening cutoff, spin-polarised): from 3.0 min (14 atoms, 4 k-points, 368 bands) to 20 min (28 atoms, 2×2×2 k-mesh, 736 bands) on 16 vCPUs, summing to 30 min.", "VASP, G₀W₀@r²SCAN quasiparticle energies with ground states in r²SCAN+U and r²SCAN, 2 runs (14 atoms, 4 k-points, spin-polarised): 15 min (1,344 bands, 260 eV screening cutoff) and 38 min (2,432 bands, 390 eV screening cutoff) on 32 vCPUs (AMD EPYC).", "VASP, r²SCAN+U band energies with and without spin–orbit coupling, including ground states in r²SCAN+U and r²SCAN (28 atoms, 4 k-points, spin-polarised): 41 min on 16 vCPUs (AMD EPYC).", "Together these used 47 vCPU-hours."]}}